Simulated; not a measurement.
{"formula": "CuGaO2", "space_group": "R-3m", "property": "the electronic and static permittivities, Born charges and optical vibrations at Γ", "method": {"name": "the dielectric response, starting from the crystal as relaxed in revPBE", "program": "our DFT code", "run_in": "revPBE", "as_run": ["Our DFT code calculated the response to a field and the vibrations at Γ by perturbation theory in revPBE, for the relaxed crystal. The k-mesh may be coarse for the vibrations. It wasn't refined further, since a small error in their forces would change the static permittivity by under 4%."], "by_quantity": ["birefringence: revPBE, of the electrons alone, at long wavelengths; in size", "refractive index: revPBE, of the electrons alone, at long wavelengths"], "in_general": "Perturbation theory gives the electronic permittivity and, except in most magnets, the Born charges. Where it can't take the ground state's functional, another stands in. Harmonic vibrations give the ions' part. Against measurements, r²SCAN's electronic permittivity was typically 5% off (HSE06's 2%), at worst 31% high or 66% low, and the top frequency 3%. Across 120 crystals, r²SCAN's static permittivity was typically 4% off below 20, and 21% above. Our DFT code gives the electrons' response and force constants. A repeat uses VASP. Our own scripts take slopes where runs give only forces or Berry phases, impose symmetry and sum rules, find the modes, and apply Gonze and Lee's formulas.", "caveats": ["In our tests r²SCAN's ε∞ was 7% above measurement in GaAs, but 29% in Cu₂O, whose band edge has d states."]}, "notes": ["Our DFT code calculated the response to a field and the vibrations at Γ by perturbation theory in revPBE, for the relaxed crystal. The k-mesh may be coarse for the vibrations. It wasn't refined further, since a small error in their forces would change the static permittivity by under 4%."], "caution": "Some of these results are doubtful; see the notes after them.", "values": {"electronic_permittivity": 5.85, "static_permittivity": 11.0, "refractive_index": 2.419, "birefringence": 0.255, "lowest_optical_vibration_at_Γ_in_cm⁻¹": 125, "highest_vibration_at_Γ_without_the_longitudinal_shift_in_cm⁻¹": 660, "highest_vibration_at_Γ_with_the_longitudinal_shift_in_cm⁻¹": 689}, "structure": {"cell": {"a": 3.041, "c": 17.424}, "sites": [["Cu", "3a", 0, 0, 0], ["Ga", "3b", 0, 0, 0.5], ["O", "6c", 0, 0, 0.1081]], "relaxed_in": "revPBE", "starting_structure": "a calculated one from the Materials Project"}, "notes_on_the_results": {"notes": ["Electronic permittivity ε∞, with the ions held: 6.26 in the plane of a and b and 5.04 along c, with a mean of 5.85. Well below the gap and above the vibrations, the mean gives a refractive index of 2.419, and the birefringence is 0.255, with the lower index for a field along c. In revPBE, whose gaps are usually too narrow, the least direct gap is only 1.38 eV, so the index and the figures that follow from it may be too large. In our tests r²SCAN's ε∞ was 7% above measurement in GaAs, but 29% in Cu₂O, whose band edge has d states.", "Born charges in e, as means over directions: Cu +0.96 (principal values +0.62, +0.62 and +1.65), Ga +3.23 (principal values +2.72, +3.49 and +3.49), O −2.10.", "Static permittivity, with the ions free and the cell held: 12.6 in the plane of a and b and 7.67 along c, with a mean of 11.0. Of the 5.11 that the ions add to the mean, 4.12 comes from the vibration at 348 cm⁻¹ (kinetic energy 77% O and 21% Ga) and 0.79 from that at 567 cm⁻¹ (80% O and 14% Cu). The lowest vibration that adds 0.1 or more is at 125 cm⁻¹ (60% Cu and 37% Ga), and adds 0.12. The polar vibrations' mean frequency, weighted by what each adds and taken over inverse squares, is 337 cm⁻¹.", "Optical vibrations at Γ, without the longitudinal shift, in cm⁻¹: 125* (×2), 323*, 337 (×2), 348* (×2), 567*, 660. Those marked * are infrared-active. The lowest one's kinetic energy is 60% Cu and 37% Ga, and the highest one's 100% O. With the field that a long polar wave brings, the highest frequency in any direction is 689 cm⁻¹, and that vibration's kinetic energy is 81% O and 10% Cu."], "on_the_method": {"caveats": ["In revPBE, whose gaps are usually too narrow, the least direct gap is only 1.38 eV, so the index and the figures that follow from it may be too large."]}}, "run_times": {"this_calculation": ["Our DFT code, revPBE DFPT Γ-point phonons, permittivity and Born charges with their ground state (4 atoms, 500 k-points, 500-point k-mesh for the density and further k-points of its own for the field's response): 16 s on 4 vCPUs (AMD EPYC)."]}}